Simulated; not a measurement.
{"formula": "Li3Sb", "space_group": "Fm-3m", "property": "large polarons", "method": {"name": "r²SCAN, by Fröhlich's model and Feynman's solution of it, from the band masses, the Born charges and the vibrations at Γ", "program": "dft", "known_error": "In our tests on six simple semiconductors and halides, the electrons' coupling lay within 20% of the value that follows from measurements in five (listed by Devreese, arXiv:cond-mat/0004497) and was half of it in CuCl (whose measured phonon we took from memory), and holes, edges of d or f bands and compounds of Pb, Bi or Po weren't tested."}, "notes": ["Spin–orbit coupling is left out. Where an edge is made of the levels of Sb, other than s levels, it can change that carrier's mass severalfold, and the other values change with the mass.", "Masses are in electron masses, at the polar phonons' energy from each band edge, and α is the Fröhlich coupling. The model leaves out short-range forces, which can trap a carrier whatever its α.", "The remaining notes are on the crystal's structure and ground state.", "A real form can lie above another if it is made at high pressure or temperature. DFT can also misrank two forms, as r²SCAN puts rutile above anatase, and hcp Co above bcc.", "With spin–orbit coupling a gap in r²SCAN is usually too narrow, so it needn't be nearer the real one than the gap without."], "caution": "Some of these results are doubtful; see the notes after them.", "structure": {"cell": {"a": 6.546}, "sites": [["Li", "4a", 0, 0, 0], ["Li", "8c", 0.25, 0.25, 0.25], ["Sb", "4b", 0.5, 0.5, 0.5]], "relaxed_in": "r²SCAN", "starting_structure": "a measured one from the Crystallography Open Database"}, "values": {"electron_frohlich_coupling": 0.859, "electron_polaron_binding_meV": 28, "electron_polaron_mass_m_e": 0.42, "hole_frohlich_coupling": 1.19, "hole_polaron_binding_meV": 39, "hole_polaron_mass_m_e": 0.43, "mean_longitudinal_polar_phonon_meV": 33}, "ground_state": {"method": "r²SCAN", "program": "dft", "energy_above_hull_meV_per_atom": 10, "magnetic_order": "none"}, "notes_on_the_results": {"notes": ["ε∞ is 8.70 and ε₀ is 21.8, and 1/ε∞ − 1/ε₀, as a mean over directions, is 0.0691. The longitudinal polar modes that screen most lie at about 32 meV.", "Electrons, at X: the conductivity mass is 0.35, and α uses ⟨√m⟩² = 0.37. Summed over the polar modes, α is 0.86, and with a mean phonon of 33 meV the length √(ħ/2mω) is 17.8 Å. The polaron is bound by 28.3 meV, and its mass is 0.42.", "Holes, at Γ: the conductivity mass is 0.34, and α uses ⟨√m⟩² = 0.71, over 3 bands. Summed over the polar modes, α is 1.19, and with a mean phonon of 33 meV the length √(ħ/2mω) is 12.9 Å. The polaron is bound by 39.3 meV, and its mass is 0.43. By direction and band, the masses run from about 0.12 to 12 or more, so one mass stands for them only roughly. The band is no ellipsoid, and by a rough estimate its warping could change the polaron's mass by a tenth to a fifth.", "Each band within 0.12 eV of an edge is calculated out to 0.4 Å⁻¹ from it, and interpolated smoothly between the calculated directions. The conductivity mass is from the carriers' mean squared speed in those bands, by Boltzmann's weights. Their kT is set to two fifths of the phonons' energy, so that a parabolic band's current would be carried at that energy.", "For the coupling and the range of masses, a band is taken as a parabola in each direction, which understates α and the polaron's mass where it flattens further out. Where it doesn't reach the phonons' energy, the parabola is fitted where it comes nearest to that, and is rough. In the coupling, a split-off band counts by its Boltzmann factor at 300 K, or is left out if it's over 0.04 eV away and flat in some direction. A polaron's mass is the conductivity mass times the factor that Feynman's whole solution gives for the ellipsoid that best fits its band.", "With so narrow a calculated gap, ε∞ and a light band's mass can be far off, and the polarons' values with them.", "The remaining notes are on the crystal's structure and ground state.", "The crystal lies 10 meV per atom above another structure of this formula, a measured one (COD 1010289) in space group P6_3/mmc.", "Without spin–orbit coupling, a narrow gap in r²SCAN of a compound of Sb, Te, Hg or Tl can be too wide as well as too narrow."]}, "run_times": {"this_property": ["r²SCAN DFPT Γ-point phonons, permittivity and Born charges with their ground state (4 atoms, 5×5×5 k-mesh, 7×7×7 k-mesh for the density and further k-points of its own for the field's response): 33 s on 4 vCPUs (Intel Xeon).", "r²SCAN DFPT Γ-point phonons with their ground state (4 atoms, 8×8×8 k-mesh): 11 s on 4 vCPUs (Intel Xeon).", "r²SCAN single point with band energies, 3 runs (4 atoms, 5×5×5 k-mesh): from 4 s (bands at 56 k-points) to 8 s (bands at 49 k-points) on 4 vCPUs (Intel Xeon), summing to 16 s.", "r²SCAN single point with band energies (4 atoms, 5×5×5 k-mesh, bands at 169 k-points): 37 s on 4 vCPUs (Intel Xeon).", "Together these used 6.5 vCPU-minutes."]}}